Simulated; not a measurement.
{"formula": "Ba2CoO4", "space_group": "Pnma", "property": "electric field gradients and quadrupole couplings", "method": {"name": "r²SCAN+U (U = 2.3 eV on Co)", "program": "dft", "known_error": "In our tests on 74 crystals, none a known magnet or with a U, 83 quadrupole couplings lay typically 10% from the measured ones, but small ones can be far off, and in four salts with nearly degenerate d orbitals Fe's Mössbauer splittings were mostly 1.6 to 3 times too large."}, "notes": ["The gradients are for atoms at rest. Vzz is the tensor's principal value of largest size. A coupling is the size of eQVzz/h, for the isotope's tabulated quadrupole moment Q (Stone, IAEA, INDC(NDS)-0833, 2021). A site's number counts its element's sites in the structure's order.", "The gradients are those of the magnetic state, whose order, uneven filling of the orbitals or slight distortion can give a site a gradient or an asymmetry that the structure's symmetry forbids. Where it makes a site's atoms differ, the largest is given. An NQR line leaves out the hyperfine field of that order, which would split it.", "The remaining notes are on the crystal's structure and ground state.", "In our tests on oxides, the gap in r²SCAN with a U missed measured ones by 0.5 eV on average, and was about as often too wide as too narrow.", "r²SCAN+U can choose the wrong magnetic order, or give one to a crystal that really has none."], "caution": "Some of these results are doubtful; see the notes after them.", "structure": {"cell": {"a": 7.633, "b": 5.878, "c": 10.494}, "sites": [["Ba", "4c", 0.0111, 0.25, 0.1905], ["Ba", "4c", 0.3514, 0.25, 0.9223], ["Co", "4c", 0.2761, 0.25, 0.5775], ["O", "4c", 0.0089, 0.25, 0.9162], ["O", "4c", 0.1912, 0.25, 0.4166], ["O", "8d", 0.1838, 0.0015, 0.6483]], "relaxed_in": "r²SCAN+U (U = 2.3 eV on Co)", "starting_structure": "a calculated one from the Materials Project"}, "values": {"sites": {"Ba1": {"Vzz_1e21_V_per_m2": 12.1, "asymmetry": 0.86, "isotope": "137Ba", "quadrupole_coupling_size_MHz": 69.3, "highest_NQR_line_MHz": 38.7}, "Ba2": {"Vzz_1e21_V_per_m2": -7.32, "asymmetry": 0.83, "isotope": "137Ba", "quadrupole_coupling_size_MHz": 41.7, "highest_NQR_line_MHz": 23.1}, "Co": {"Vzz_1e21_V_per_m2": 2.81, "asymmetry": 0.94, "Vzz_axis": "at 84° to its shortest bond (to O)", "isotope": "59Co", "quadrupole_coupling_size_MHz": 28.5, "highest_NQR_line_MHz": 5.54}, "O1": {"Vzz_1e21_V_per_m2": 2.18, "asymmetry": 0.34, "isotope": "17O", "quadrupole_coupling_size_MHz": 1.35, "highest_NQR_line_MHz": 0.397}, "O2": {"Vzz_1e21_V_per_m2": 3.3, "asymmetry": 0.33, "isotope": "17O", "quadrupole_coupling_size_MHz": 2.04, "highest_NQR_line_MHz": 0.601}, "O3": {"Vzz_1e21_V_per_m2": 2.8, "asymmetry": 0.4, "isotope": "17O", "quadrupole_coupling_size_MHz": 1.73, "highest_NQR_line_MHz": 0.504}}}, "ground_state": {"method": "r²SCAN+U", "program": "dft", "energy_above_hull_meV_per_atom": 0, "magnetic_order": "antiferromagnetic"}, "notes_on_the_results": {"notes": ["By Löwdin's projections, Co's d orbitals hold 6.90 electrons, and dxy + dx²−y² − (dxz + dyz)/2 − dz² is +0.01, with z along the axis of Vzz. These counts move charge from anions to cations, so they compare only between sites with like neighbours, and to about 0.03 electron. A positive imbalance makes Vzz more positive, but uneven p orbitals, which aren't counted, often outweigh it.", "Where the asymmetry is near 1, Vzz's sign and axis say little."]}, "run_times": {"this_property": ["r²SCAN+U single point with electric field gradients (56 atoms, 48 k-points, spin-polarised): 79 s on 16 vCPUs (AMD EPYC).", "r²SCAN+U single point (56 atoms, 48 k-points, spin-polarised): 2.1 min on 16 vCPUs (AMD EPYC).", "Together these used 55 vCPU-minutes."]}}